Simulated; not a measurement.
{"formula": "RbAgZrCl6", "space_group": "P-31c", "property": "refractive index and optical absorption", "method": {"name": "r²SCAN+rVV10 by independent particles, moved to HSE06's gap, without excitons, local fields, phonons or spin–orbit coupling", "program": "dft", "known_error": "In our tests on 54 crystals with direct gaps over 1.2 eV, it missed the refractive index measured below the gap by 3% on average, while Abbe numbers were about a quarter too high, and absorption near the edge was often only half the measured."}, "notes": ["The onsets share the error of HSE06's gap. In our tests on nine compounds of Cu with an early transition metal, HSE06 was usually too wide, by 0.3 eV on average, and in two such oxides of Ag it was within 0.25.", "The remaining notes are on the crystal's structure and ground state.", "r²SCAN+rVV10 puts Cu's and Ag's filled d levels too high, so such a compound's gap is typically 1 to 2 eV too narrow, and can close."], "values": {"refractive_index_at_long_wavelengths": 1.75, "electronic_permittivity": 3.05, "refractive_index_at_589_nm": 1.79, "refractive_index_at_589_nm_by_polarisation": {"across c": 1.8, "along c": 1.76}, "birefringence_at_long_wavelengths": 0.033, "birefringence_at_589_nm": 0.042, "abbe_number": 25, "onset_of_direct_absorption_at_1_per_μm_eV": 3.84, "onset_above_band_gap_eV": 0.0, "onset_of_direct_absorption_at_10_per_μm_eV": 3.96, "direct_absorption_at_589_nm_per_μm": 0, "efficiency_of_an_ideal_solar_cell_0.5_μm_thick_by_direct_absorption_percent": 0.2}, "structure": {"cell": {"a": 6.884, "c": 13.499}, "sites": [["Rb", "2b", 0, 0, 0], ["Ag", "2c", "1/3", "2/3", 0.25], ["Zr", "2d", "2/3", "1/3", 0.25], ["Cl", "12i", 0.0286, 0.3892, 0.6424]], "relaxed_in": "r²SCAN+rVV10", "starting_structure": "a calculated one from the Alexandria database"}, "ground_state": {"method": "r²SCAN+rVV10", "program": "dft", "energy_above_hull_meV_per_atom": 46, "magnetic_order": "none"}, "notes_on_the_results": {"notes": ["Every transition is moved up by 1.12 eV, which makes the least direct gap 3.84 eV, as in HSE06. That is also its band gap.", "The transition across r²SCAN+rVV10's least direct gap, at Γ, is weak: its Kane energy 2|p|²/m is 0.29 eV, as a mean over polarisations (0.43 across c and 0.00 along c). That is summed over the 4 transitions within about 0.03 eV of the lowest. The first transition at that point whose mean Kane energy is 1 eV or more lies 1.58 eV higher.", "Some polarisation reaches 1 per μm at 3.84 eV, and at 4.08 eV all of them do, a spread of 0.24 eV. By axis, it is first reached at 3.84 eV across c and 4.08 eV along c.", "Up to 11 eV, the mean ε₂, smoothed by 0.1 eV, has 5 peaks, of which the lowest in energy and the most prominent are 1.1 at 4.1 eV, 3.8 at 6.0 eV, 4.7 at 8.3 eV and 2.9 at 9.6 eV."]}, "run_times": {"this_property": ["HSE06 single point with band energies (18 atoms, 32 k-points, bands at 1 k-point): 42 s on 16 vCPUs (Intel Xeon).", "r²SCAN+rVV10 single point with independent-particle optics (18 atoms, 48 k-points, 189 bands, k·p interpolation between the k-points): 1.7 min on 4 vCPUs (Intel Xeon).", "r²SCAN+rVV10 single point with independent-particle optics (18 atoms, 48 k-points, 1 k-point for the optics, 51 empty bands): 52 s on 4 vCPUs (Intel Xeon).", "Together these used 21 vCPU-minutes."]}}